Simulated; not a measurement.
{"formula": "Ba2Pt4SnSb3", "space_group": "P-4m2", "property": "Mössbauer parameters", "of": {"nucleus": "119Sn"}, "method": {"name": "r²SCAN", "program": "dft", "known_error": "In our tests its isomer shifts missed 27 measured ones by 0.12 mm/s on average, and its splittings were typically a quarter off, and too large for tin(II)."}, "notes": ["The parameters are for atoms at rest. Velocities are for the γ ray of 23.87 keV. The splitting has the sign of eQVzz, for the excited level's tabulated quadrupole moment Q of −132 mb (Stone, IAEA, INDC(NDS)-0833, 2021).", "The isomer shift is against CaSnO₃ or SnO₂, from the density at the nucleus by a straight line that is fitted to the measured shifts of 27 sites. How well it ranks similar crystals hasn't been tested.", "Spin–orbit coupling is left out, which can move the gradients at and beside Pt, Sn and Sb. In our tests it moved some heavy elements' by next to nothing, and Bi's in Bi₂Se₃ by over half."], "structure": {"cell": {"a": 4.767, "c": 10.666}, "sites": [["Ba", "2g", 0, 0.5, 0.245], ["Pt", "1a", 0, 0, 0], ["Pt", "1b", 0.5, 0.5, 0], ["Pt", "2g", 0, 0.5, 0.6218], ["Sn", "1c", 0.5, 0.5, 0.5], ["Sb", "1d", 0, 0, 0.5], ["Sb", "2g", 0, 0.5, 0.8771]], "relaxed_in": "r²SCAN", "starting_structure": "a calculated one from the Alexandria database"}, "values": {"sites": {"Sn": {"isomer_shift_mm_per_s": 1.95, "quadrupole_splitting_mm_per_s": 1.18, "Vzz_1e21_V_per_m2": -14.2, "asymmetry": 0, "Vzz_axis": "along c"}}}, "ground_state": {"method": "r²SCAN", "program": "dft", "energy_above_hull_meV_per_atom": 11, "magnetic_order": "none"}, "notes_on_the_results": {"notes": ["By Löwdin's projections, Sn's valence shell holds 1.45 s and 2.65 p electrons, of which the p orbital along the axis of Vzz holds 1.02 electrons, and the two across it 0.81 each on average. These counts move charge from anions to cations, so they compare only between sites with like neighbours, and to about 0.03 electron. In our tests such counts followed large changes of a gradient, but not always those of about 10%. In a few test crystals an s electron was worth about +3.6 mm/s of shift, and a p electron −0.4."]}, "run_times": {"this_property": ["r²SCAN single point with electric field gradients, 2 runs (10 atoms): 23 s (768 k-points) and 28 s (1,620 k-points) on 16 vCPUs (AMD EPYC).", "r²SCAN single point (10 atoms, 384 k-points): 49 s on 4 vCPUs (AMD EPYC).", "Together these used 17 vCPU-minutes."]}}